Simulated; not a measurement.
{"formula": "K2TlMnBr6", "space_group": "P-1", "property": "effective masses", "method": {"name": "r²SCAN+U+rVV10 without spin–orbit coupling or phonons, as the bare bands' conductivity masses, averaged over each edge's carriers at 300 K", "program": "The DFT code and BoltzTraP2 26.3.1", "known_error": "We have no test on magnets, whose masses depend strongly on the functional and the U."}, "notes": ["A carrier's mass is the harmonic mean over directions.", "The distance to the next band is the least at one k-point, among the states within 0.1 eV of the edge.", "The moments are held in their order, which a real crystal may have lost at 300 K. Another order, even of nearly the same energy, can halve or double a heavy mass.", "Values are capped at 50 mₑ. A heavier mass is only rough, and the interpolation's noise can make it far too light.", "These masses can depend strongly on the U, and with the same U two codes differed by a quarter in one of our tests. Real carriers in such a crystal may hop as small polarons, which are left out.", "The remaining notes are on the crystal's structure and ground state.", "In our tests on five chlorides and bromides, the gap in r²SCAN with a U was up to 1.5 eV too narrow.", "r²SCAN+U+rVV10 can choose the wrong magnetic order, or give one to a crystal that really has none."], "caution": "Some of these results are doubtful; see the notes after them.", "values": {"electron_mass_mₑ": 1.7, "electron_masses_by_direction_mₑ": {"along b": 0.95, "along a": 1.4, "normal to the ab plane": "over 50"}, "electron_density_of_states_mass_mₑ": 1.7, "effective_density_of_conduction_states_at_300_K_per_cm3": 5.5e+19, "distance_to_the_next_conduction_band_of_its_spin_eV": 0.02, "hole_mass_mₑ": 2.4, "hole_masses_by_direction_mₑ": {"at 11° from b": 1.2, "at 11° from the normal to the bc plane": 2.5, "normal to the ab plane": "over 50"}, "hole_density_of_states_mass_mₑ": 2.7, "effective_density_of_valence_states_at_300_K_per_cm3": 1.1e+20, "distance_to_the_next_valence_band_of_its_spin_eV": 0.03}, "structure": {"cell": {"a": 7.279, "b": 13.304, "c": 13.541, "alpha": 73.57, "beta": 89.18, "gamma": 89.11}, "sites": [["K", "2i", 0.0193, 0.1659, 0.5806], ["K", "2i", 0.04, 0.6771, 0.072], ["K", "2i", 0.4541, 0.4071, 0.323], ["K", "2i", 0.4622, 0.9346, 0.8382], ["Tl", "1a", 0, 0, 0], ["Tl", "1e", 0.5, 0.5, 0], ["Tl", "1f", 0.5, 0, 0.5], ["Tl", "1g", 0, 0.5, 0.5], ["Mn", "2i", 0.012, 0.743, 0.7516], ["Mn", "2i", 0.4748, 0.2574, 0.748], ["Br", "2i", 0.107, 0.1406, 0.1383], ["Br", "2i", 0.1149, 0.6413, 0.6089], ["Br", "2i", 0.1453, 0.4249, 0.1404], ["Br", "2i", 0.1817, 0.1463, 0.7993], ["Br", "2i", 0.1898, 0.9276, 0.6151], ["Br", "2i", 0.2012, 0.6271, 0.3273], ["Br", "2i", 0.2896, 0.1708, 0.3785], ["Br", "2i", 0.3107, 0.3779, 0.5598], ["Br", "2i", 0.3228, 0.7038, 0.8442], ["Br", "2i", 0.3475, 0.8562, 0.0922], ["Br", "2i", 0.3614, 0.396, 0.8321], ["Br", "2i", 0.413, 0.875, 0.3687]], "relaxed_in": "r²SCAN+U+rVV10 (U = 1.7 eV on Mn)", "starting_structure": "a calculated one from the Alexandria database"}, "ground_state": {"method": "r²SCAN+U+rVV10", "program": "dft", "energy_above_hull_meV_per_atom": 38, "magnetic_order": "antiferromagnetic"}, "notes_on_the_results": {"notes": ["Electrons: 0.95 mₑ along b, 1.36 along a and 87 normal to the ab plane, with a harmonic mean of 1.66. Their density-of-states mass, with all bands and valleys, is 1.69 mₑ. At the edge's own wavevector, the next band of its spin lies 0.03 eV higher. Among the states within 0.1 eV of the edge, that vertical distance falls to about 0.02 eV.", "Holes: 1.16 mₑ at 11° from b, 2.55 at 11° from the normal to the bc plane and over 2100 normal to the ab plane, with a harmonic mean of 2.39. Their density-of-states mass, with all bands and valleys, is 2.72 mₑ. At the edge's own wavevector, the next band of its spin lies 0.23 eV lower. Among the states within 0.1 eV of the edge, that vertical distance falls to about 0.03 eV.", "The gap of these bands, 0.24 eV, is well under HSE06's, 0.57, but HSE06 can overstate the gaps of such compounds, so either may be the nearer.", "The real crystal may be a metal, without these band edges.", "The magnetic cell is twice as large as the crystal's primitive cell. That folds the bands, so the next band can be the same one, brought from another wavevector.", "The remaining notes are on the crystal's structure and ground state.", "The crystal's relaxation began in space group P2_1/c with 20 atoms in the primitive cell, and didn't keep that symmetry.", "Against the structure on which the magnetic orders were first compared, the lowest one's relaxation strains the crystal by up to 2.1% and shifts atoms by up to 0.43 Å.", "The ground state's band edges weren't searched for again with spin–orbit coupling, so its gap with that may be too wide."]}, "run_times": {"this_property": ["r²SCAN+U+rVV10 single point with band energies, 14 runs (80 atoms, 20 k-points, spin-polarised): from 2.6 min (bands at 1 k-point) to 45 min (bands at 104 k-points) on 16 vCPUs (Intel Xeon), summing to 2.9 h.", "BoltzTraP2, band interpolation and Boltzmann transport (80 atoms, 16 bands, 462 irreducible k-points): 14 s on 4 vCPUs (AMD EPYC).", "Together these used 46 vCPU-hours."]}}